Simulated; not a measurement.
{"formula": "La6Al2N", "space_group": "Fm-3m", "property": "magnetic moments under pressure", "method": {"name": "r²SCAN, from cells of slightly less and more volume with the shape and atoms relaxed, at 0 K", "program": "dft", "known_error": "In our tests of r²SCAN on three strongly magnetic metals, the net moment's fall with pressure was within 12% of the measured one in two of them, but three times too small in YFe₂, and in 29 crystals whose d ln m/d ln V was 1 or more, another meta-GGA found no magnetic order in half, and typically differed by a factor of two in the rest."}, "caution": "The crystal's structure or ground state is in some doubt; see the notes after the results.", "values": {"log_moment_slope_with_log_volume": 0.29, "hydrostatic_bulk_modulus_GPa": 41.1}, "structure": {"cell": {"a": 10.127}, "sites": [["La", "24e", 0.2443, 0, 0], ["Al", "8c", 0.25, 0.25, 0.25], ["N", "4a", 0, 0, 0]], "relaxed_in": "r²SCAN", "starting_structure": "a calculated one from the Alexandria database"}, "ground_state": {"method": "r²SCAN", "program": "dft", "energy_above_hull_meV_per_atom": 80, "magnetic_order": "ferromagnetic", "kind_of_order_is_decided_in_this_method": false}, "notes_on_the_results": {"notes": ["With 2% less and more volume (steps of 0.02 in ln V), and the shape and atoms relaxed, in the same magnetic order, the pressure changes by +0.85 and −0.79 GPa, which is a bulk modulus of 41.1 GPa.", "The integral of the spin density's size, which is 0.18 μB per atom, changes by −0.33% when squeezed and by +0.84% when stretched, so d ln m/d ln V is 0.29. The net moment changes by +0.012 and −0.006 μB per formula unit.", "The remaining notes are on the crystal's structure and ground state.", "The magnetic order is undecided, since a rougher run with opposed spins, which are slight within the atomic spheres, ended near or below parallel spins and wasn't followed up. DFT often gives a metal weak moments that the real one lacks, so this one's may not be real."]}, "run_times": {"this_property": ["r²SCAN relaxation in a fixed cell, 3 runs (9 atoms, 7×7×7 k-mesh, spin-polarised): from 13 s (3 steps) to 42 s (5 steps) on 16 vCPUs, summing to 71 s."]}}